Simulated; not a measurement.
{"material": "amorphous Sb₃₅Te₆₅", "family": "selector and phase-change alloys", "design": {"base": "Sb", "second": "Te", "second_percent": 65, "third": null, "third_percent": 0, "fourth": null, "fourth_percent": 0}, "nominal_atomic_percent": {"Sb": 35.0, "Te": 65.0}, "method": "A learned potential (a NEP) cooled 6 melts of about 99 atoms (starting temperature 1200 K) at 2.1 to 6.3 K/ps, under 0.3 GPa, and another, PET-MAD, annealed them. r²SCAN+rVV10 then relaxed each glass's atoms and volume at 0 K. The melts were cooled under a load, which was chosen to bring six trial glasses near their measured densities. So fast a quench leaves more disorder than a real glass has, and the composition may really crystallise or unmix. The cells were relaxed in r²SCAN+rVV10 at one k-point, without spin, first by VASP and then more tightly by our DFT code, which moved a cell's atoms by up to 1.26 Å. The density, the neighbours, the spectrum and HSE06's levels are our DFT code's, of the cells as it left them. The moduli, the formation energy and any dielectric constant are VASP's, of the cells as VASP had left them. A cell counts as relaxed if no force is over 0.15 eV/Å. A learned potential proposes how the ions follow a strain or a field, and directions in which it slides are pinned. That can leave one cell's modulus a fifth too high. The moduli are Voigt's averages, an upper bound. Neighbours are counted within 0.4 Å of the sum of their covalent radii but not across four-membered rings, and their means are over the atoms. The mean bond length averages each kind of bond's median. The formation energy is from the elements' crystals and molecules, whose runs had their own cutoff and k-meshes, with no correction. The electrons' responses are plain r²SCAN's. The spectrum is our DFT code's, of independent electrons on a 2×2×2 mesh, with the empty bands raised by HSE06's shift. Tauc's line is fitted where α is 100,000 to 400,000 per cm. The index is at 1550 nm, from that spectrum alone. The index leaves out the defects' absorption, below the Tauc gap or under 0.25 eV in r²SCAN. From that cut up to the foot of the range of Tauc's fit, or to 0.2 eV above the cut if that is higher, ε₂ is capped by a curve of Tauc's form, (1 − cut/E)², which is scaled to meet the spectrum there, so that ε₂ falls to zero with no step. That shape is a choice. The index's standard error holds the cut and the cap still. A nearly gapless cell's index can be a fifth from the others'. The gap between a cell's HSE06 levels is left out where its gap at Γ in r²SCAN+rVV10 is under 0.25 eV, as such a cell may have a lower state with spin.", "check_against_measurements": {"summary": "Against measurements on chalcogenide films and glasses, this method's mean error, and its root-mean-square error in a change, were: density 3% low and 4% (32 cases, and 1 with no value); Young's modulus 14% low and 20% (32 cases); index 7% high and 11% (18 cases); dielectric constant κ 4% high and 24% (8 cases, and 2 with no value); Tauc gap 22% low and 29% (27 cases). Over amorphous materials of all sorts, they were 1% high and 2% for 50 bond lengths, and 1% high and 13% for 53 coordination numbers. Between like materials the Tauc gap did no better than predicting no change. There were too few cases to judge dielectric constant κ. No formation energy or thermal conductivity was compared. The check didn't have the cap on the spectrum, or our DFT code's relaxation, spectra and levels, so the errors with those are untested.", "properties": {"density": {"bar": "met", "least_change_taken_as_resolved": "10%"}, "Young's modulus": {"bar": "missed, with an error in a change of 20%, against a bar of 13% and 44% for predicting no change", "least_change_taken_as_resolved": "22%"}, "refractive index": {"bar": "missed, with an error in a change of 11%, against a bar of 3.5% and 22% for predicting no change", "least_change_taken_as_resolved": "13%"}, "mean bond length": {"bar": "missed, with an error in a change of 2.7% among films, against a bar of 2% and 22% for predicting no change", "least_change_taken_as_resolved": "4%"}, "mean coordination number": {"bar": "missed, with an error in a change of 13% (15% among films), against a bar of 10% and 69% for predicting no change", "least_change_taken_as_resolved": "17%"}}, "failed": {"Tauc gap, between like materials": "an error in a change of 29%, against a bar of 9% and 24% for predicting no change"}}, "density_g_per_cm3": {"mean": 5.888, "standard_error": 0.012, "cells": 6}, "youngs_modulus_gpa": null, "refractive_index": {"mean": 5.043, "standard_error": 0.048, "cells": 6}, "tauc_gap_ev": {"mean": 0.652, "standard_error": 0.029, "cells": 6}, "mean_coordination": {"mean": 2.652, "standard_error": 0.017, "cells": 6}, "mean_bond_length_angstrom": {"mean": 2.892, "standard_error": 0.004, "cells": 6}, "formation_energy_ev_per_atom": {"mean": 0.011, "standard_error": 0.004, "cells": 6}, "reuss_lower_bound_on_youngs_modulus_gpa": null, "neighbours": {"Sb": {"Sb": {"number": 0.106, "median_distance_angstrom": 2.943}, "Te": {"number": 3.298, "median_distance_angstrom": 2.901}}, "Te": {"Sb": {"number": 1.773, "median_distance_angstrom": 2.901}, "Te": {"number": 0.475, "median_distance_angstrom": 2.82}}}, "spectrum": {"note": "Near and below the gap it includes the defect states that so fast a quench leaves. There one cell's transition can dominate, and so coarse a mesh can exaggerate it.", "photon_energy_ev": [0.2, 0.7, 1.2, 1.7, 2.2, 2.7, 3.2, 3.7], "epsilon_2": [0.0, 5.765, 10.846, 19.939, 24.595, 23.786, 18.85, 14.398]}, "each_cells_hse06_gap_between_levels_at_gamma_ev": null, "hse06_shift_of_the_spectrum_ev": 0.24, "each_cells_refractive_index": [5.194, 5.025, 5.137, 4.862, 5.065, 4.968], "notes_on_the_results": {"why_null": "Values of each_cells_hse06_gap_between_levels_at_gamma_ev, youngs_modulus_gpa and reuss_lower_bound_on_youngs_modulus_gpa that aren't known to be sound are left out.", "remarks": ["6 of the 6 melts showed Bragg peaks at first, and ended amorphous only when cooled again, faster.", "Cell 1 gave no response to a field. As VASP had left it, its gap in r²SCAN is under 0.25 eV, which is too narrow for a finite field.", "Cell 2 gave no response to a field. As VASP had left it, its gap in r²SCAN is under 0.25 eV, which is too narrow for a finite field.", "Cell 3 gave no response to a field. As VASP had left it, its gap in r²SCAN is under 0.25 eV, which is too narrow for a finite field.", "Cell 4 gave no response to a field. As VASP had left it, its gap in r²SCAN is under 0.25 eV, which is too narrow for a finite field.", "HSE06's highest filled and lowest empty levels at Γ may be a defect's.", "HSE06's shift is how much further apart it puts the six levels on each side of the gap, on average, than r²SCAN does.", "Tauc's line is fitted to the cells' mean r²SCAN spectrum of independent electrons, raised by HSE06's shift, where α is 100,000 to 400,000 cm⁻¹.", "The cells that have a spectrum have a mean density of 5.888 g/cm³.", "These cells' mean spectrum absorbs at the index's wavelength (α is about 50,000 cm⁻¹, before any cap), so that figure is the real part.", "The index depends on the place and the shape of its cut. With a linear ramp from 0.2 eV below the cut to 0.2 eV above it, in place of the cap, it would be 5.019."]}, "run_times": ["melt and quench on a learned NEP in LAMMPS, and an anneal on PET-MAD-S 1.6, 6 runs (97 to 102 atoms): 1,149 to 1,342 s each on 4 vCPUs (AMD EPYC).", "r²SCAN+rVV10 relaxation in our DFT code, 6 runs (97 to 102 atoms): 155 to 492 s each on 8 vCPUs (AMD EPYC, Intel Xeon).", "r²SCAN optical spectrum and HSE06 levels in our DFT code, 6 runs (97 to 102 atoms): 133 to 451 s each on 16 vCPUs (AMD EPYC, Intel Xeon)."]}